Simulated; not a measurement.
{"formula": "Ba2MgP2", "space_group": "Cmc2_1", "property": "vacancy", "of": {"defect": "Ba vacancy", "site": ["Ba", "4a", 0, 0.0445, 0], "charge": 0}, "method": {"name": "r²SCAN+rVV10 supercell, relaxed in a fixed cell", "program": "dft", "known_error": "In 25 pure metals the vacancy's energy was 0.3 eV from the measured one on average and up to 1.1 eV off, and five vacancies other than O's in compounds with a gap were 0.2 to 1.1 eV too low; no alloy or metallic compound was checked, and of magnetic compounds only two oxides, whose O vacancies were 0.3 and 0.9 eV too high."}, "notes": ["It is in a supercell of 60 atoms that repeats every 13.4 Å.", "In the compound the chemical potential of Ba is at most its element's, and wherever it is lower, the vacancy costs less by as much.", "This functional tends to spread holes that may really be localised, with a distortion and a deep level, and no starting structure was made to localise a single one.", "Only the neutral defect was calculated, though in a crystal with a gap a charged one may cost less.", "An element's sites are numbered in the order in which the structure lists them.", "The remaining notes are on the crystal's structure and ground state.", "The gap in r²SCAN+rVV10 is typically 20 to 30% too narrow, by our tests."], "caution": "Some of these results are doubtful; see the notes after them.", "values": {"formation_energy_with_its_atom_put_in_its_element_eV": 4.57, "the_same_with_no_atom_moved_eV": 5.29, "element_as": "bcc Ba (space group Im-3m)", "change_of_net_moment_muB": 0.0}, "structure": {"cell": {"a": 4.468, "b": 16.898, "c": 8.002}, "sites": [["Ba", "4a", 0, 0.0445, 0], ["Ba", "4a", 0, 0.2033, 0.3273], ["Mg", "4a", 0, 0.4074, 0.1397], ["P", "4a", 0, 0.1674, 0.7097], ["P", "4a", 0, 0.4458, 0.8061]], "relaxed_in": "r²SCAN+rVV10", "starting_structure": "a calculated one, made by putting other elements into a structure from the Materials Project or the Crystallography Open Database and relaxing it with the learned potential PET-OMat"}, "ground_state": {"method": "r²SCAN+rVV10", "program": "dft", "energy_above_hull_meV_per_atom": 0, "magnetic_order": "none"}, "notes_on_the_results": {"notes": ["Of the sites that DFT relaxed, the cheapest is Ba1.", "Relaxing moves the nearest atoms: 5 P by between 0.07 Å inwards and 0.08 Å outwards; 4 Mg by 0.23 Å inwards on average.", "The crystal's gap in r²SCAN+rVV10 is 1.20 eV, and the vacancy leaves 2.0 holes in the valence band or near it. Electrons or holes crowd the band of so small a cell, and an estimate of that, 0.36 eV, has been taken off the energy. Even so, the vacancy's energy can lie 0.5 eV from a lone one's.", "A learned potential (PET-OMat) gave DFT its first guesses, and found no other low minimum by pushing the atoms around this vacancy. From the undistorted crystal, DFT reached the same energy. Seven further starting structures for DFT had a new bond between two of the vacancy's anions. Those gave no clearly lower form. Also relaxed: Ba2 from its first guess, 0.39 eV higher (its largest move is Ba's 0.43 Å); Ba1 from a starting structure with bonded anions, 0.51 eV higher (its largest move is P's 1.17 Å and its shortest new contact is P–P at 2.39 Å); Ba1 from a starting structure with bonded anions, 0.90 eV higher (its largest move is P's 1.87 Å and its shortest new contact is P–P at 2.37 Å); Ba2 from a starting structure with bonded anions, 1.03 eV higher; Ba1 from a starting structure with bonded anions, 1.12 eV higher; Ba1 from a starting structure with bonded anions, 1.34 eV higher; Ba2 from a starting structure with bonded anions, 1.38 eV higher."]}, "run_times": {"this_property": ["The learned potential PET-OMat, relaxations of a supercell with a vacancy (59 atoms, 2 defect positions): 45 s on 16 vCPUs (AMD EPYC).", "r²SCAN+rVV10 relaxation in a fixed cell, 15 runs (4 k-points): from 14 s (60 atoms, 6 steps) to 1.7 min (59 atoms, 12 steps) on 16 vCPUs, summing to 13 min.", "r²SCAN+rVV10 single point, 25 runs (59 atoms): from 14 s (4 k-points) to 57 s (4 k-points, spin-polarised) on 16 vCPUs, summing to 14 min.", "r²SCAN+rVV10 single point (10 atoms, 48 k-points): 9 s on 4 vCPUs (Intel Xeon).", "r²SCAN+rVV10 single point (10 atoms, 24 k-points): 9 s on 4 vCPUs (Intel Xeon Platinum 8488C).", "Together these used 7.4 vCPU-hours.", "Its runs, timed or not, include those on the perfect crystal, but not any shared ones behind its element's energy."]}}